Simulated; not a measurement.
{"material": "amorphous Zr₇₄Si₂₆ oxide", "family": "optical oxide films and glasses", "design": {"base": "Zr", "second": "Si", "second_percent": 26, "third": null, "third_percent": 0, "fourth": null, "fourth_percent": 0}, "nominal_atomic_percent": {"O": 66.67, "Si": 8.67, "Zr": 24.67}, "method": "One cell of this glass, which learned potentials quenched from the melt and DFT then relaxed. One cell's values scatter about the glass's. Springs kept the hot anions from pairing. So fast a quench leaves more disorder than a real glass has, and the composition may really crystallise or unmix. VASP then calculated the cells in r²SCAN+rVV10 at one k-point, without spin. A cell counts as relaxed if no force is over 0.15 eV/Å. A learned potential proposes how the ions follow a strain or a field, and directions in which it slides are pinned. That can leave one cell's modulus a fifth too high. The moduli are Voigt's averages, an upper bound. Neighbours are counted within 1.32 times the cation's usual distance to its three nearest anions, and their means are over the cations. The mean bond length averages each kind of bond's median. The formation energy is from the elements' crystals and molecules, whose runs had their own cutoff and k-meshes, with no correction. The electrons' responses are plain r²SCAN's. The spectrum is of independent electrons on a finer mesh, with the empty bands raised by HSE06's shift. Tauc's line is fitted where α is 30,000 to 200,000 per cm, and no gap is given where it ends well below the cells' lowest transitions. The index is at 633 nm, from ε∞ in a finite field, with that spectrum's dispersion.", "check_against_measurements": {"summary": "Against measurements on dense films and bulk glasses of oxides and oxynitrides, this method's mean error, and its root-mean-square error in a change, were: density 1% low and 5% (45 cases); Young's modulus 18% low and 21% (29 cases); index 1% high and 3% (34 cases); dielectric constant κ 3% low and 37% (76 cases); Tauc gap 13% low and 23% (31 cases, and 1 with no value). Over amorphous materials of all sorts, they were 1% high and 2% for 50 bond lengths, and 1% high and 13% for 53 coordination numbers. No formation energy or thermal conductivity was compared.", "properties": {"density": {"bar": "met", "least_change_taken_as_resolved": "12%"}, "Young's modulus": {"bar": "missed, with an error in a change of 21% (23% among films), against a bar of 11% and 64% for predicting no change", "least_change_taken_as_resolved": "26%"}, "refractive index": {"bar": "missed, with an error in a change of 4.1% among films, against a bar of 3.5% and 19% for predicting no change", "least_change_taken_as_resolved": "7%"}, "dielectric constant κ": {"bar": "missed, with an error in a change of 37% (45% among films), against a bar of 15% and 90% for predicting no change", "least_change_taken_as_resolved": "57%"}, "Tauc gap": {"bar": "missed, with an error in a change of 23%, against a bar of 9% and 39% for predicting no change", "least_change_taken_as_resolved": "26%"}, "mean bond length": {"bar": "missed, with an error in a change of 2.7% among films, against a bar of 2% and 22% for predicting no change", "least_change_taken_as_resolved": "4%"}, "mean coordination number": {"bar": "missed, with an error in a change of 13% (15% among films), against a bar of 10% and 69% for predicting no change", "least_change_taken_as_resolved": "17%"}}}, "known_limit": "In the comparison with measurements, five of nine films with much La or Zr had a calculated κ of 1.6 to 1.8 times the measured one, though two of LaLuO₃ had a third too little. So a rise in κ that comes from adding either may not be real.", "atoms_in_the_cell": {"O": 68, "Si": 9, "Zr": 25}, "density_g_per_cm3": 4.448, "youngs_modulus_gpa": 93.932, "mean_coordination": 5.676, "mean_bond_length_angstrom": 2.042, "formation_energy_ev_per_atom": -3.429, "static_dielectric_constant": 14.725, "refractive_index": 1.97, "tauc_gap_ev": 5.296, "bulk_modulus_gpa": 77.879, "shear_modulus_gpa": 36.156, "electronic_dielectric_constant": 3.768, "hse06_gap_between_levels_at_gamma_ev": 5.144, "failures": [], "structure_from_the_learned_potential": {"cubic_cell_side_angstrom": 11.103, "positions_angstrom": {"O": [[6.437, 10.876, 7.855], [0.139, 2.28, 3.284], [5.213, 0.438, 10.173], [8.66, 0.948, 1.996], [2.886, 0.624, 1.799], [0.937, 2.936, 8.04], [0.978, 7.517, 10.624], [8.022, 2.47, 10.979], [6.478, 5.442, 3.417], [10.544, 9.466, 8.952], [8.394, 9.644, 7.041], [3.925, 6.526, 10.682], [5.019, 8.507, 3.117], [5.427, 2.769, 3.605], [2.795, 8.798, 5.255], [7.518, 6.399, 0.91], [8.49, 6.165, 4.889], [2.807, 4.512, 6.52], [4.6, 9.246, 6.909], [4.379, 4.24, 8.77], [11.041, 1.672, 0.595], [10.491, 10.653, 6.05], [8.176, 7.923, 3.1], [9.416, 6.238, 10.394], [3.935, 5.593, 2.584], [0.068, 10.48, 1.993], [1.623, 10.378, 7.39], [2.943, 2.514, 10.016], [10.083, 2.038, 5.621], [7.133, 1.475, 5.077], [2.033, 6.334, 4.822], [9.47, 3.901, 3.598], [3.434, 3.422, 1.436], [6.99, 5.182, 9.148], [6.232, 0.292, 2.811], [6.058, 4.585, 6.751], [7.145, 9.655, 0.932], [2.465, 3.86, 3.914], [1.499, 5.152, 1.674], [9.393, 3.174, 9.206], [1.428, 10.286, 10.605], [4.348, 1.302, 7.763], [3.44, 8.374, 8.972], [8.264, 8.147, 8.908], [1.86, 8.155, 2.479], [8.612, 0.323, 10.193], [1.713, 10.838, 4.613], [5.625, 2.035, 1.075], [9.789, 8.938, 0.518], [1.527, 7.775, 7.327], [0.086, 0.962, 9.266], [7.843, 9.978, 4.607], [10.137, 7.95, 6.796], [6.954, 7.697, 6.228], [5.965, 8.304, 9.857], [5.031, 6.633, 8.17], [7.819, 4.043, 1.745], [2.215, 1.559, 6.413], [0.392, 4.227, 5.309], [5.492, 4.447, 0.141], [1.395, 4.634, 10.167], [4.66, 0.527, 4.847], [6.825, 2.067, 8.825], [4.574, 6.713, 5.261], [10.281, 6.536, 1.998], [10.66, 8.523, 4.257], [9.015, 1.147, 7.805], [10.138, 4.071, 0.404]], "Si": [[10.567, 3.15, 4.554], [8.425, 1.79, 9.284], [5.7, 5.041, 8.24], [1.923, 4.767, 5.189], [9.444, 8.804, 8.002], [5.665, 0.937, 8.658], [5.869, 1.302, 4.078], [4.604, 7.477, 9.626], [2.703, 4.511, 2.462]], "Zr": [[8.484, 5.805, 2.842], [1.288, 0.594, 2.916], [2.917, 2.909, 7.773], [0.176, 2.924, 9.976], [6.422, 5.925, 5.351], [10.635, 10.836, 10.929], [8.541, 0.455, 5.999], [8.747, 8.224, 5.168], [6.737, 9.4, 2.91], [9.571, 2.664, 1.801], [11.042, 8.431, 2.278], [8.071, 4.643, 10.749], [0.297, 1.027, 7.263], [3.541, 4.561, 10.687], [5.674, 4.048, 2.091], [3.349, 10.919, 6.076], [7.158, 0.708, 0.737], [3.438, 7.537, 6.765], [8.127, 7.985, 10.986], [3.395, 7.442, 3.542], [6.464, 8.921, 7.8], [0.756, 9.087, 5.876], [3.889, 1.438, 0.348], [0.153, 5.88, 0.211], [1.464, 8.855, 9.276]]}}, "structure_relaxed_by_dft": {"cubic_cell_side_angstrom": 11.058, "positions_angstrom": {"O": [[6.453, 10.881, 7.737], [0.135, 2.281, 3.272], [5.187, 0.413, 10.092], [8.679, 0.878, 1.961], [2.931, 0.572, 1.814], [0.89, 2.925, 7.964], [0.986, 7.596, 10.65], [8.057, 2.434, 10.962], [6.477, 5.427, 3.384], [10.508, 9.426, 8.933], [8.369, 9.568, 7.02], [3.896, 6.549, 10.712], [5.015, 8.453, 3.127], [5.365, 2.765, 3.593], [2.816, 8.769, 5.243], [7.523, 6.362, 0.886], [8.463, 6.124, 4.875], [2.745, 4.527, 6.495], [4.602, 9.225, 6.9], [4.282, 4.246, 8.787], [11.042, 1.665, 0.61], [10.431, 10.566, 6.03], [8.176, 7.892, 3.074], [9.398, 6.213, 10.286], [3.948, 5.527, 2.64], [0.108, 10.43, 1.986], [1.616, 10.334, 7.371], [2.788, 2.527, 10.025], [10.017, 1.991, 5.583], [7.112, 1.493, 5.041], [1.949, 6.35, 4.795], [9.383, 3.863, 3.579], [3.439, 3.32, 1.484], [6.93, 5.131, 9.142], [6.227, 0.301, 2.79], [5.975, 4.543, 6.757], [7.093, 9.603, 0.928], [2.339, 3.867, 3.891], [1.709, 5.108, 1.409], [9.36, 3.187, 9.173], [1.457, 10.327, 10.553], [4.326, 1.335, 7.733], [3.454, 8.384, 8.965], [8.231, 8.091, 8.874], [1.876, 8.108, 2.451], [8.567, 0.289, 10.134], [1.684, 10.791, 4.613], [5.62, 2.013, 1.028], [9.732, 8.912, 0.527], [1.543, 7.744, 7.323], [0.064, 0.968, 9.227], [7.786, 9.921, 4.618], [10.111, 7.878, 6.776], [6.903, 7.639, 6.203], [5.962, 8.297, 9.836], [5.001, 6.612, 8.191], [7.805, 4.025, 1.695], [2.195, 1.565, 6.374], [0.311, 4.234, 5.319], [5.354, 4.441, 0.153], [1.349, 4.719, 9.937], [4.647, 0.503, 4.823], [6.804, 2.08, 8.82], [4.534, 6.638, 5.265], [10.3, 6.458, 1.971], [10.621, 8.466, 4.23], [8.995, 1.146, 7.781], [10.173, 4.053, 0.398]], "Si": [[10.488, 3.127, 4.54], [8.413, 1.783, 9.25], [5.624, 5.003, 8.252], [1.836, 4.788, 5.18], [9.427, 8.737, 7.983], [5.657, 0.944, 8.595], [5.838, 1.304, 4.057], [4.591, 7.473, 9.645], [2.725, 4.453, 2.454]], "Zr": [[8.474, 5.768, 2.822], [1.311, 0.603, 2.908], [2.875, 2.932, 7.751], [0.229, 2.919, 9.926], [6.387, 5.851, 5.331], [10.591, 10.802, 10.9], [8.473, 0.436, 5.995], [8.727, 8.159, 5.158], [6.717, 9.361, 2.921], [9.532, 2.632, 1.768], [11.007, 8.384, 2.247], [8.108, 4.613, 10.663], [0.282, 1.011, 7.219], [3.384, 4.6, 10.735], [5.673, 4.018, 2.06], [3.336, 10.878, 6.068], [7.129, 0.679, 0.729], [3.446, 7.505, 6.771], [8.057, 7.975, 10.941], [3.387, 7.41, 3.54], [6.457, 8.893, 7.76], [0.765, 9.019, 5.827], [3.853, 1.418, 0.33], [0.154, 5.903, 0.116], [1.496, 8.885, 9.238]]}}, "run_times": ["melt and quench on the learned potential PET-MAD-S 1.6 (with VASP's single points, to correct its pressure), 6 runs (99 to 102 atoms): 4,096 to 9,321 s each on 4 vCPUs (AMD EPYC, Intel Xeon).", "r²SCAN+rVV10 relaxation in VASP, 6 runs (99 to 102 atoms): 292 to 4,348 s each on 16 vCPUs (AMD EPYC).", "r²SCAN response to a field in VASP, 4 runs (99 to 102 atoms): 1,858 to 2,506 s each on 16 vCPUs (AMD EPYC, Intel Xeon).", "r²SCAN+rVV10 force constants in VASP, 4 runs (99 to 102 atoms): 558 to 764 s each on 16 vCPUs (AMD EPYC).", "r²SCAN+rVV10 elastic constants in VASP, 5 runs (99 to 102 atoms): 714 to 1,518 s each on 16 vCPUs (AMD EPYC, Intel Xeon).", "HSE06 levels in VASP, 4 runs (99 to 102 atoms): 163 to 373 s each on 16 vCPUs (AMD EPYC, Intel Xeon).", "r²SCAN optical spectrum in VASP, 4 runs (99 to 102 atoms): 785 to 1,400 s each on 16 vCPUs (AMD EPYC, Intel Xeon).", "r²SCAN+rVV10 elastic constants in VASP, with no result: 1,217 s on 16 vCPUs (AMD EPYC)."]}